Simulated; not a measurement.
{"formula": "C15H16O3S", "space_group": "Pc", "property": "band gap", "method": {"name": "HSE06, without phonons or spin–orbit coupling, but for the values that name the coupling", "program": "dft", "known_error": "In our tests on crystals of molecules or rare-gas atoms, HSE06's gap was 2 to 4.6 eV narrower than our G₀W₀'s and 3.8 narrower than one measured band gap, though 0.3 above one edge of absorption."}, "notes": ["Coordinates of k are in the reciprocal axes of the conventional cell."], "values": {"band_gap_eV": 4.2, "gap_type": "direct", "valence_top_at": "zone-boundary point k = (0.5, 0, 0)", "conduction_bottom_at": "zone-boundary point k = (0.5, 0, 0)", "least_direct_gap_eV": 4.2, "band_gap_with_spin_orbit_eV": 4.2}, "structure": {"cell": {"a": 15.254, "b": 5.391, "c": 7.923, "beta": 106.04}, "sites": [["C", "2a", 0, 0.0138, 0], ["C", "2a", 0.0908, 0.4873, 0.729], ["C", "2a", 0.228, 0.2787, 0.301], ["C", "2a", 0.2698, 0.4471, 0.2144], ["C", "2a", 0.2758, 0.071, 0.3836], ["C", "2a", 0.3598, 0.4079, 0.2132], ["C", "2a", 0.3648, 0.0332, 0.3792], ["C", "2a", 0.4083, 0.2014, 0.2949], ["C", "2a", 0.5062, 0.1659, 0.3023], ["C", "2a", 0.6851, 0.2759, 0.4687], ["C", "2a", 0.7236, 0.4543, 0.3841], ["C", "2a", 0.7342, 0.0668, 0.5416], ["C", "2a", 0.8109, 0.4207, 0.3688], ["C", "2a", 0.8226, 0.0333, 0.5287], ["C", "2a", 0.8609, 0.2107, 0.4419], ["H", "2a", 0.0071, 0.0234, 0.1408], ["H", "2a", 0.0227, 0.4945, 0.2466], ["H", "2a", 0.0666, 0.0137, 0.478], ["H", "2a", 0.0863, 0.4834, 0.5889], ["H", "2a", 0.1225, 0.3146, 0.789], ["H", "2a", 0.2343, 0.39, 0.6505], ["H", "2a", 0.2433, 0.0577, 0.9527], ["H", "2a", 0.3924, 0.4586, 0.6474], ["H", "2a", 0.4015, 0.13, 0.941], ["H", "2a", 0.525, 0.2467, 0.1905], ["H", "2a", 0.5276, 0.0281, 0.8214], ["H", "2a", 0.6849, 0.3803, 0.8337], ["H", "2a", 0.704, 0.0714, 0.1083], ["H", "2a", 0.8412, 0.4442, 0.8002], ["H", "2a", 0.8602, 0.1302, 0.0858], ["H", "2a", 0.9694, 0.1865, 0.9381], ["O", "2a", 0.1407, 0.303, 0.3129], ["O", "2a", 0.5554, 0.3984, 0.9614], ["O", "2a", 0.9465, 0.1947, 0.4223], ["S", "2a", 0.5745, 0.3306, 0.4972]], "relaxed_in": "r²SCAN+rVV10", "starting_structure": "a measured one from the Crystallography Open Database"}, "ground_state": {"method": "r²SCAN+rVV10", "program": "dft", "energy_above_hull_meV_per_atom": 208, "band_gap_eV": 3.33, "magnetic_order": "none"}, "notes_on_the_results": {"notes": ["Spin–orbit coupling doesn't change the gap in r²SCAN on this structure, and so is taken not to change HSE06's.", "The remaining notes are on the crystal's structure and ground state.", "Its volume ends 5% smaller than in the measured structure from which it began. The calculation leaves out thermal and zero-point expansion."]}, "run_times": {"this_property": ["HSE06 single point with band energies (70 atoms, 8 k-points, bands at 6 k-points): 75 s on 16 vCPUs (Intel Xeon).", "r²SCAN single point, 2 runs (70 atoms): 15 s (18 k-points) and 32 s (72 k-points) on 16 vCPUs (Intel Xeon).", "r²SCAN single point with band energies, 2 runs (70 atoms, 18 k-points): 29 s (bands at 5 k-points) and 46 s (bands at 58 k-points) on 16 vCPUs (Intel Xeon).", "r²SCAN+SOC single point with band energies (70 atoms, 18 k-points, with a search for the band edges over many further k-points): 2.7 min on 16 vCPUs (Intel Xeon).", "Together these used 96 vCPU-minutes.", "Of these, the runs added for a study of the band edges with spin–orbit coupling (methods run: r²SCAN, r²SCAN+SOC) used 76 vCPU-minutes.", "A calculation may also rest on runs that weren't added for it."]}}